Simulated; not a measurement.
{"formula": "Ge4Se3S", "space_group": "P-1", "property": "a dopant's or impurity's charge states, levels and formation energy", "of": {"defect": "F on S's site"}, "series": ["Guests on S's site in Ge4Se3S (P-1)", "F on S's site in different crystals"], "results": {"r²SCAN+rVV10": {"method": {"name": "r²SCAN+rVV10 supercell at one k-point, searched from several starting structures in PBEsol, corrected for its size, and set against HSE06's band edges, with the energies of the states that are stable or nearly so from a larger supercell of 144 atoms at four k-points", "program": "VASP 6.6.1 for the supercells and the alignment of the band edges, and our DFT code for the host's permittivities, gap in HSE06 and competing phases, with our own scripts for the search, the relaxations and the size correction", "known_error": "As it's run here, 16 levels of single donors were 0.12 eV from measured ones on average, or 39% of their mean depth. It gave no value for 4 more, which may be the harder ones. The tests of the method as it's run here weren't blind: the calculation, and our rules for which values count, were refined after results on those cases had been seen, though nothing was fitted to them. With earlier builds and no larger supercell, a blind test missed our pass mark on 20 donors, whose depths were 0.15 eV from measured ones on average (75% of the mean depth). Formation energies were checked only for 8 interstitial 3d metals in Si, and were 0.43 eV (16%) from measured ones on average, and mostly too low.", "formation_energies": "They are VASP's, all raised by 0.08 eV, which is our DFT code's difference from it on single points at a charge of +1, each with its own elements. That is because VASP's PAW files here are lighter."}, "values": {"host_band_gap_in_HSE06_eV": 1.46, "stable_charges": [1, -1], "transition_levels": [{"charges": "+1/-1", "above_valence_band_eV": 0.93, "below_conduction_band_eV": 0.53}], "formation_energy_with_fermi_level_at_valence_band_top_eV": {"+1": 0.68, "0": 1.83, "-1": 2.54}, "formation_energy_with_fermi_level_in_mid_gap_eV": 1.41, "growth_for_these_energies": {"favours_the_defect": "most", "chemical_potentials_from_elements_at_0_K_eV": {"F": -3.34, "S": -0.6}, "in_equilibrium_with": ["the phases into which the crystal would decompose, in its place", "elemental Ge", "solid GeS₂ from the Materials Project", "solid Ge₃F₈ from the Materials Project"]}, "capture_of_a_carrier": {"check_of_the_relaxation_energy": {"method": "r²SCAN+rVV10 in VASP, on its own structures, corrected for each cell's size"}, "charge_before": 0, "captures": "electron", "zero_phonon_line_eV": 0.74, "mean_phonon_energy_meV": 19, "huang_rhys_factor": 9.7, "classical_barrier_to_nonradiative_capture_eV": 0.4, "emission_peak_if_radiative_eV": 0.55}}, "bader_charges": {"method": "Bader's partition of r²SCAN+rVV10's density in our DFT code, on VASP's structures and spins, in units of e. They are usually much smaller than formal charges.", "by_the_cell's_charge": {"+1": {"guest": -0.77, "atom_that_it_replaces": -0.86, "nearest_neighbours": [{"element": "Ge", "count": 2, "mean_charge": 0.92, "in_the_perfect_crystal": 0.74}]}, "−1": {"guest": -0.79, "atom_that_it_replaces": -0.86, "nearest_neighbours": [{"element": "Ge", "count": 1, "mean_charge": 0.96, "in_the_perfect_crystal": 0.74}]}}}, "second_code": {"method": "Our DFT code repeated the stable states in r²SCAN+rVV10 as single points on VASP's structures and spins, with its own PAW files and its own energies of the elements. It then searched each for a lower electronic state, with the spin free and the atoms held. The structures, the band edges, any change in a larger supercell and any hydrogen-like estimate are taken from the first calculation, so those aren't checked.", "levels_above_valence_band": {"(+1/−1)": {"VASP_eV": 0.93, "dft_eV": 0.93, "difference_as_percent_of_the_gap": -0.2}}, "formation_energy_from_the_elements_in_mid_gap": {"VASP_eV": -1.41, "dft_eV": -1.33, "difference_as_percent": 5.9}, "search_by_charge": {"+1": "It found no state more than 0.05 eV lower.", "−1": "It found no state more than 0.05 eV lower."}}}, "HSE06": {"method": {"name": "HSE06 supercell at one k-point, with the atoms relaxed from where r²SCAN+rVV10 left them after a search in PBEsol, and corrected for its size, with r²SCAN+rVV10's changes of energy in a larger supercell of 144 atoms at four k-points", "program": "Our DFT code, after the semilocal runs in VASP 6.6.1, with our own scripts for the search, the relaxations and the size correction", "known_error": "As it's run here, 19 levels of single donors were 0.10 eV from measured ones on average, or 32% of their mean depth. It gave no value for 1 more, which may be the harder ones. The tests of the method as it's run here weren't blind: the calculation, and our rules for which values count, were refined after results on those cases had been seen, though nothing was fitted to them. With an earlier build of VASP, no larger supercell and the atoms held, a blind test missed our pass mark on 20 donors, whose depths were 0.13 eV from measured ones on average (59% of the mean depth)."}, "values": {"host_band_gap_eV": 1.46, "stable_charges": [1, -1], "transition_levels": [{"charges": "+1/-1", "above_valence_band_eV": 1.03}]}}, "DD-RSH-CAM": {"method": {"name": "DD-RSH-CAM supercell at one k-point, with the atoms relaxed from where r²SCAN+rVV10 left them after a search in PBEsol, and corrected for its size, with r²SCAN+rVV10's changes of energy in a larger supercell of 144 atoms at four k-points", "program": "Our DFT code, after the semilocal runs in VASP 6.6.1, with our own scripts for the search, the relaxations and the size correction", "known_error": "As it's run here, 20 levels of single donors were 0.15 eV from measured ones on average, or 50% of their mean depth, and mostly too deep. The tests of the method as it's run here weren't blind: the calculation, and our rules for which values count, were refined after results on those cases had been seen, though nothing was fitted to them. With an earlier build of VASP, no larger supercell and the atoms held, a blind test missed our pass mark on 17 donors, whose depths were 0.19 eV from measured ones on average (79% of the mean depth)."}, "values": {"host_band_gap_eV": 1.41, "stable_charges": [1, -1], "transition_levels": [{"charges": "+1/-1", "above_valence_band_eV": 1.0, "below_conduction_band_eV": 0.41}]}}}, "formation_energy_from_the_elements_in_mid_gap": {"about": "The guest comes from its element at 0 K, and any atom that it replaces returns to its own, so no compound limits their chemical potentials. The Fermi level is in the middle of HSE06's gap, and each method has its own lowest charge there. The elements have r²SCAN's structures and magnetic orders in each method, but for weak moments and moves worth under 0.05 eV, and any change that r²SCAN found in a larger supercell is added in each. Unless it's noted otherwise, the r²SCAN and rev-vdW-DF2 values are VASP's, shifted by our DFT code's difference from it on single points in r²SCAN. The HSE06 value comes from the same code and supercells as its levels, with no dispersion forces. The rev-vdW-DF2 value comes from single points in VASP on r²SCAN's structures and spins, at each charge within 0.5 eV of the lowest in r²SCAN. HSE06's and rev-vdW-DF2's formation energies haven't been checked against measurements.", "r²SCAN+rVV10": {"program": "VASP, shifted towards our DFT code", "charge": 1, "energy_eV": -1.33}, "HSE06": {"program": "our DFT code", "charge": 1, "energy_eV": -1.43, "by_charge_with_fermi_level_at_valence_band_top_eV": {"+1": -2.16, "−1": -0.1}}, "rev-vdW-DF2": {"program": "VASP, shifted towards our DFT code", "charge": 1, "energy_eV": -1.43}, "agreement": {"on_the_sign": "they agree", "spread_eV": 0.1, "spread_as_percent_of_the_mean_size": 7}}, "explaining_quantities": {"about": "These are for the first supercell, and the charges that came out stable, except those whose energy is only an estimate. Each functional relaxes from the last one's structure, and stops once it's predicted to gain under 8 meV more (16 in r²SCAN, after its first step), so distances may be a few hundredths of an Å off its own minimum, or still the last one's. One k-point can split bonds that should be equal, by as much as 6% for a soft centre in a narrow gap, and so a splitting of that size doesn't show a real distortion. A guest's move off its site may be false too. Orbitals are Kohn–Sham ones at the supercell's one k-point, which misses the band edges, and count from that functional's own valence-band top with no correction for the cell's charge, so they aren't transition levels. The nearest atoms needn't all be bonded.", "host_band_edges_on_r²SCAN+rVV10's_structure_with_the_mean_potentials_aligned": {"r²SCAN+rVV10": {"valence_band_top_eV": 0.0, "conduction_band_bottom_eV": 1.1}, "HSE06": {"valence_band_top_eV": -0.16, "conduction_band_bottom_eV": 1.3}}, "host_static_permittivity_in_r²SCAN_principal_values": [17.0, 17.6, 21.9], "r²SCAN+rVV10": {"moments_and_shares": "within VASP's atomic spheres", "nearest_atoms_of_the_replaced_atom_Å": {"Ge": [2.44, 2.44, 2.44]}, "by_charge": {"+1": {"nearest_atoms_Å": {"Ge": [2.05, 2.08], "Se": [3.23]}, "guest_off_its_site_Å": 0.74, "largest_move_of_a_host_atom_Å": 0.93, "the_cell's_moment_μB": 0, "highest_filled_orbital": {"percent_on_the_guest": 0}, "lowest_empty_orbital": {"eV": 1.2, "percent_on_the_guest": 1}}, "-1": {"nearest_atoms_Å": {"Ge": [1.87, 2.79, 2.81]}, "guest_off_its_site_Å": 0.72, "largest_move_of_a_host_atom_Å": 1.12, "the_cell's_moment_μB": 0, "highest_filled_orbital": {"eV": 0.4, "percent_on_the_guest": 1}, "lowest_empty_orbital": {"eV": 1.23, "percent_on_the_guest": 0}}}}, "HSE06": {"moments_and_shares": "Hirshfeld's and Voronoi's, in our DFT code", "nearest_atoms_of_the_replaced_atom_Å": {"Ge": [2.43, 2.43, 2.43]}, "by_charge": {"+1": {"nearest_atoms_Å": {"Ge": [2.04, 2.07], "Se": [3.24]}, "guest_off_its_site_Å": 0.73, "largest_move_of_a_host_atom_Å": 0.94, "the_cell's_moment_μB": 0, "highest_filled_orbital": {"percent_on_the_guest": 0}, "lowest_empty_orbital": {"eV": 1.57, "percent_on_the_guest": 1}}, "-1": {"nearest_atoms_Å": {"Ge": [1.85, 2.83, 2.83]}, "guest_off_its_site_Å": 0.74, "largest_move_of_a_host_atom_Å": 1.12, "the_cell's_moment_μB": 0, "highest_filled_orbital": {"eV": 0.44, "percent_on_the_guest": 2}, "lowest_empty_orbital": {"eV": 1.6, "percent_on_the_guest": 0}}}}, "DD-RSH-CAM": {"moments_and_shares": "Hirshfeld's and Voronoi's, in our DFT code", "nearest_atoms_of_the_replaced_atom_Å": {"Ge": [2.44, 2.44, 2.44]}, "by_charge": {"+1": {"nearest_atoms_Å": {"Ge": [2.03, 2.05], "Se": [3.23]}, "guest_off_its_site_Å": 0.75, "largest_move_of_a_host_atom_Å": 0.95, "the_cell's_moment_μB": 0, "highest_filled_orbital": {"eV": -0.17, "percent_on_the_guest": 0}, "lowest_empty_orbital": {"eV": 1.53, "percent_on_the_guest": 1}}, "-1": {"nearest_atoms_Å": {"Ge": [1.84, 2.83, 2.83]}, "guest_off_its_site_Å": 0.74, "largest_move_of_a_host_atom_Å": 1.1, "the_cell's_moment_μB": 0, "highest_filled_orbital": {"eV": 0.42, "percent_on_the_guest": 2}, "lowest_empty_orbital": {"eV": 1.55, "percent_on_the_guest": 0}}}}}, "structure": {"host": {"relaxed_in": "r²SCAN+rVV10", "relaxed_by": "our DFT code", "cell": {"a": 5.879, "b": 5.879, "c": 11.485, "alpha": 101.76, "beta": 102.22, "gamma": 100.71}, "sites": [["Ge", "2i", 0.1277, 0.246, 0.1248], ["Ge", "2i", 0.2418, 0.616, 0.6208], ["Ge", "2i", 0.2437, 0.8702, 0.3798], ["Ge", "2i", 0.3627, 0.2547, 0.8678], ["Se", "2i", 0.2075, 0.697, 0.1512], ["Se", "2i", 0.2975, 0.8064, 0.8498], ["Se", "2i", 0.3033, 0.2989, 0.3545], ["S", "2i", 0.1889, 0.2112, 0.6502]], "starting_structure": "an ordered model of a disordered alloy, made by putting other elements into a structure from the Materials Project or the Crystallography Open Database and relaxing it with the learned potential PET-OMat"}, "defect_in_r²SCAN+rVV10": {"supercell_vectors_Å": [[-11.759, 0.017, -0.021], [3.539, -2.952, -10.849], [-3.71, -11.548, 0.007]], "the_16_nearest_atoms_from_the_guest_by_charge_Å": {"+1": [["Ge", 0.37, 2.0, -0.27], ["Ge", -1.93, -0.73, -0.24], ["Se", -2.27, -0.46, 2.25], ["Se", 0.04, 2.37, 2.23], ["Ge", -1.49, 1.35, -2.86], ["Ge", 1.36, -1.13, 3.28], ["Se", -1.72, -3.31, 0.05], ["Se", 1.87, 0.87, -3.11], ["Se", 2.94, 2.3, 0.06], ["Se", -2.88, 2.4, 0.04], ["S", -0.44, -2.03, -3.16], ["Ge", 1.93, -1.66, -2.85], ["Ge", -2.46, 2.07, 2.56], ["Ge", 4.09, -0.92, -0.25], ["Ge", 1.64, -3.88, -0.3], ["Se", 1.21, -3.43, 2.25]], "-1": [["Ge", -0.12, -0.05, 1.87], ["Ge", -1.55, 2.16, -0.84], ["Ge", 2.76, -0.04, -0.54], ["Se", 2.4, 0.28, 1.99], ["Ge", 0.48, -3.06, -0.61], ["Se", 0.06, -2.62, 1.89], ["Ge", -3.33, 0.15, -0.64], ["Ge", 0.84, -0.89, -3.26], ["Se", -1.0, 3.1, 1.73], ["Se", 2.11, 3.07, -0.32], ["Se", -2.82, -2.47, -0.37], ["Se", 0.78, 1.65, -3.48], ["Se", 2.99, -2.6, -0.34], ["S", -1.57, -1.23, -3.53], ["Se", -3.6, 0.37, 1.85], ["Ge", 2.38, 2.84, 2.2]]}}}, "notes": {"on all the methods": ["Charges from +1 to −1 were calculated, in a supercell of 64 atoms whose images lie 11.8 Å apart. There, at one mean-value k-point, away from Γ, VASP relaxed 53 defect structures with PBEsol, and then, with r²SCAN+rVV10, the best at each charge that the defect held. A relaxation stops, often at its first step in the second functional, once it is predicted to gain under 4 meV more in the first or 8 meV in the second (16 after its first step), and that gain is counted. One that runs out of steps may have up to 50 meV left. The size correction (after Kumagai and Oba) uses a static permittivity of 17 to 22 by axis. Of the structures in PBEsol, 36 began from random distortions, at charges of +1, 0 and −1, and 14 of these came to no usable end. Where PBEsol left other forms near the best there, the lowest few were relaxed in r²SCAN+rVV10 too. Last, four in PBEsol began from the best structure of a nearby charge. That stage found no clearly lower state that is counted. Since the first supercell's size can decide between close structures, two more of them, at a charge of −1, were relaxed in r²SCAN+rVV10 in a larger one too. No clearly lower state came of that.", "Only the nearest neighbours are listed, so longer bonds may be left out.", "Every value leaves out spin–orbit coupling, which in r²SCAN+rVV10 hardly changes the host's gap.", "The host was relaxed with its symmetry kept. On a coarser k-mesh that both codes took, VASP's gap with the supercell's PAW files differs from our DFT code's in HSE06 by −0.006 eV (−0.4%), and in DD-RSH-CAM by +0.026 eV (+1.8%).", "DD-RSH-CAM's share of exact exchange comes from the electronic permittivity in r²SCAN, and wasn't made self-consistent. Fitted to the screening in the random-phase approximation on r²SCAN's bands, its inverse range is 1.24 Å⁻¹.", "The search can still miss a lower structure. In 91 settled defects of a random sample, twelve further random starting structures at each charge that they held lowered the least energy at some Fermi level by over 0.1 eV in 11, in r²SCAN's first supercell. The median of those falls was 0.4 eV (17% of the gap), and the largest 1.9 eV. Counting unstable charges too, 27 of 424 states fell by over 0.1 eV. This record's values include no such further random structures.", "To scale any error here, 0.1 eV is 6.9% of this crystal's gap in HSE06. The tests and other runs of ours that the methods' notes cite mostly used earlier builds of the programs."], "on r²SCAN+rVV10": ["Aligned by the mean electrostatic potential, HSE06's valence-band top lies 0.16 eV below r²SCAN+rVV10's, and its conduction-band bottom 0.19 eV above r²SCAN+rVV10's, whose gap is 1.10 eV with the supercell's settings. Unless it is said below, a deep level stays put while those edges move, so its depth changes by that edge's shift.", "With r²SCAN+rVV10, VASP also relaxed the states that are stable or nearly so in a larger supercell, of 144 atoms whose images lie 15.6 Å apart, and corrected them likewise. That changed their energies by +0.01 eV at +1, +0.05 eV at 0 and +0.03 eV at −1. In that cell they and the perfect crystal were last relaxed with four k-points in place of one, which by itself changed their energies by up to 0.02 eV. The results include those changes, while the structures and the relaxation that follows a capture are the first cell's. Any other charge takes the change of the nearest one that was repeated. Counting from the valence-band top, the first cell alone gave (+1/−1) at 0.92 eV.", "The level (+1/−1) takes more than one electron at once (negative U), and there the charge 0 lies 0.21 eV higher.", "At a charge of +1, it has 2 Ge at 2.05 to 2.08 Å, where S had 3 Ge at 2.44 Å (of which 1 Ge is now 3.73 Å away), and lies 0.7 Å off the site, and one Ge atom has moved 0.9 Å away from the defect's site. At a charge of −1, it has 1 Ge at 1.87 Å, where S had 3 Ge at 2.44 Å (of which 2 Ge are now 2.79 to 3.39 Å away), and lies 0.7 Å off the site, and one Ge atom has moved 1.1 Å off its site.", "These energies put the crystal 31 meV per atom above its competing phases of other formulas, so it is taken as level with them, which narrows the chemical potentials' range or fixes them.", "At a charge of 0 the defect can capture an electron from the conduction-band bottom, which frees 0.74 eV. The atoms then move, by 2.6 amu^½ Å in mass-weighted distance, and give 0.19 eV to phonons, so the emission peaks at 0.55 eV. Of that relaxation, 0.05 eV is the correction for the cell's size, mostly for the ions' polarisation beyond it. The motion and its forces are only those within the cell. By the forces that set off that motion, the phonons' mean energy is 19 meV, and so the Huang–Rhys factor is 9.7. That makes the band 0.14 eV wide at half its height in the cold, and 0.24 eV at 300 K. The two states' parabolas cross 0.40 eV up, which is the classical barrier to capture without light. Any error in HSE06's gap passes into these energies. This capture is at the level (0/−1), 0.72 eV above the valence-band top and 0.74 eV below the conduction-band bottom. That isn't among the levels above, since the state at a charge of 0 misses being stable by 0.21 eV where it comes nearest. In that state, with one unpaired electron and 56% of the atoms' spin on two Ge, it has 1 Ge at 1.87 Å, where S had 3 Ge at 2.44 Å (of which 2 Ge are now 2.80 to 3.33 Å away), and lies 0.7 Å off the site, and one Ge atom has moved 1.2 Å off its site. Stiff modes rule the phonons' mean energy, so the Huang–Rhys factor is a lower bound. In our tests of an earlier version of this method in GaN, emission peaks were 0.15 to 0.9 eV too low, or 4 to 26% of its gap.", "F₂ is taken as no richer than at 1000 K and 1 bar, and all else is at 0 K.", "The chemical potentials rest on energies at 0 K in r²SCAN+rVV10, by our DFT code, of the elements, the host and any competing phases, each relaxed within its symmetry and searched for lower magnetic states in small cells. Those phases were picked from lists of known and predicted crystals by earlier calculations and learned potentials' estimates, so one may have been missed. Unmeasured cells that seem to be only the host with a little of the guest weren't counted."], "on HSE06": ["Our DFT code then relaxed the perfect cell and three of the defect's structures in HSE06, on the same lattice but without dispersion forces. The perfect cell's atoms moved by up to 0.02 Å, which gained 0.02 eV, and the defect's structures were given the same moves beforehand. The valence-band top and the gap of 1.47 eV are HSE06's by our DFT code for the crystal's own cell, whose atoms were relaxed likewise, but on a k-mesh and with its symmetry kept. That widened the gap by 0.01 eV.", "At each structure's end our DFT code searched for a lower electronic state, with the net spin free. The atoms were held in that search, so it can miss a state that is lower only once they have moved. For the states that count it found none more than 0.03 eV lower.", "With r²SCAN+rVV10, VASP also relaxed the states that are stable or nearly so in a larger supercell, of 144 atoms whose images lie 15.6 Å apart, and corrected them likewise. That changed their energies by +0.01 eV at +1, +0.05 eV at 0 and +0.03 eV at −1. In that cell they and the perfect crystal were last relaxed with four k-points in place of one, which by itself changed their energies by up to 0.02 eV. HSE06 wasn't run in that cell, and its energies at those charges are given the same changes. Any other charge takes the change of the nearest one that was repeated.", "As the Fermi level rises through the gap, the defect's charge goes from +1 to −1. (+1/−1) lies 1.03 eV above the valence-band top and 0.43 eV below the conduction-band bottom. It takes more than one electron at once (negative U), and there the charge 0 lies 0.26 eV higher.", "Counting from the valence-band top, the study from r²SCAN+rVV10's energies, in HSE06's gap of 1.46 eV on r²SCAN's structure, has (+1/−1) at 0.93 eV.", "At a charge of +1, it has 2 Ge at 2.04 to 2.07 Å, where S had 3 Ge at 2.43 Å (of which 1 Ge is now 3.72 Å away), and lies 0.7 Å off the site, and one Ge atom has moved 0.9 Å away from the defect's site. At a charge of −1, it has 1 Ge at 1.85 Å, where S had 3 Ge at 2.43 Å (of which 2 Ge are now 2.83 to 3.42 Å away), and lies 0.7 Å off the site, and one Ge atom has moved 1.1 Å off its site.", "The defect's own relaxation in HSE06 gained 0.01 eV at +1, 0.02 eV at 0 and 0.03 eV at −1.", "The following capture's numbers are only for information, and aren't settled, since one of its two states isn't counted as stable. At a charge of −1 the defect can capture a hole from the valence-band top, which frees 0.77 eV. The atoms then move, by 2.9 amu^½ Å in mass-weighted distance, and give 0.19 eV to phonons, so the emission peaks at 0.58 eV. Of that relaxation, 0.05 eV is the correction for the cell's size, mostly for the ions' polarisation beyond it. The motion and its forces are only those within the cell. By the forces that set off that motion, the phonons' mean energy is 19 meV, and so the Huang–Rhys factor is 9.9. That makes the band 0.14 eV wide at half its height in the cold, and 0.24 eV at 300 K. The two states' parabolas cross 0.45 eV up, which is the classical barrier to capture without light. Any error in HSE06's gap passes into these energies. This capture is at the level (0/−1), 0.77 eV above the valence-band top and 0.69 eV below the conduction-band bottom. That isn't among the levels above, since the state at a charge of 0 misses being stable by 0.26 eV where it comes nearest. In that state, with one unpaired electron and 56% of the atoms' spin on two Ge, it has 1 Ge at 1.85 Å, where S had 3 Ge at 2.43 Å (of which 2 Ge are now 2.81 to 3.31 Å away), and lies 0.7 Å off the site, and one Ge atom has moved 1.2 Å off its site."], "on DD-RSH-CAM": ["Our DFT code then relaxed the perfect cell and three of the defect's structures in DD-RSH-CAM, on the same lattice but without dispersion forces. The perfect cell's atoms moved by up to 0.02 Å, which gained 0.01 eV, and the defect's structures were given the same moves beforehand. The valence-band top and the gap of 1.41 eV are DD-RSH-CAM's by our DFT code for the crystal's own cell, whose atoms were relaxed likewise, but on a k-mesh and with its symmetry kept. That hardly changed the gap. DD-RSH-CAM's share of exact exchange falls from 100% at short range to 8% at long range, which is the inverse of the crystal's electronic permittivity, and is half way between at 0.4 Å.", "At each structure's end our DFT code searched for a lower electronic state, with the net spin free. The atoms were held in that search, so it can miss a state that is lower only once they have moved. For the states that count it found none more than 0.03 eV lower.", "With r²SCAN+rVV10, VASP also relaxed the states that are stable or nearly so in a larger supercell, of 144 atoms whose images lie 15.6 Å apart, and corrected them likewise. That changed their energies by +0.01 eV at +1, +0.05 eV at 0 and +0.03 eV at −1. In that cell they and the perfect crystal were last relaxed with four k-points in place of one, which by itself changed their energies by up to 0.02 eV. DD-RSH-CAM wasn't run in that cell, and its energies at those charges are given the same changes. Any other charge takes the change of the nearest one that was repeated.", "As the Fermi level rises through the gap, the defect's charge goes from +1 to −1. (+1/−1) lies 1.00 eV above the valence-band top and 0.41 eV below the conduction-band bottom. It takes more than one electron at once (negative U), and there the charge 0 lies 0.26 eV higher.", "Counting from the valence-band top, the study from r²SCAN+rVV10's energies, in HSE06's gap of 1.5 eV, has (+1/−1) at 0.93 eV. That puts (+1/−1) 0.52 eV below HSE06's conduction-band bottom.", "At a charge of +1, it has 2 Ge at 2.03 to 2.05 Å, where S had 3 Ge at 2.43 Å (of which 1 Ge is now 3.74 Å away), and lies 0.8 Å off the site, and one Ge atom has moved 0.9 Å away from the defect's site. At a charge of −1, it has 1 Ge at 1.84 Å, where S had 3 Ge at 2.43 Å (of which 2 Ge are now 2.83 to 3.42 Å away), and lies 0.7 Å off the site, and one Ge atom has moved 1.1 Å off its site.", "The defect's own relaxation in DD-RSH-CAM gained 0.02 eV at +1, 0.05 eV at 0 and 0.05 eV at −1.", "The following capture's numbers are only for information, and aren't settled, since one of its two states isn't counted as stable. At a charge of −1 the defect can capture a hole from the valence-band top, which frees 0.74 eV. The atoms then move, by 2.8 amu^½ Å in mass-weighted distance, and give 0.18 eV to phonons, so the emission peaks at 0.56 eV. Of that relaxation, 0.05 eV is the correction for the cell's size, mostly for the ions' polarisation beyond it. The motion and its forces are only those within the cell. By the forces that set off that motion, the phonons' mean energy is 20 meV, and so the Huang–Rhys factor is 9.0. That makes the band 0.14 eV wide at half its height in the cold, and 0.23 eV at 300 K. The two states' parabolas cross 0.43 eV up, which is the classical barrier to capture without light. Any error in DD-RSH-CAM's gap passes into these energies. This capture is at the level (0/−1), 0.74 eV above the valence-band top and 0.67 eV below the conduction-band bottom. That isn't among the levels above, since the state at a charge of 0 misses being stable by 0.26 eV where it comes nearest. In that state, with one unpaired electron and 53% of the atoms' spin on two Ge, it has 1 Ge at 1.84 Å, where S had 3 Ge at 2.43 Å (of which 2 Ge are now 2.82 to 3.32 Å away), and lies 0.7 Å off the site, and one Ge atom has moved 1.2 Å off its site."]}, "run_times": ["HSE06 single point, with a search for lower states, in our DFT code, 2 runs (64 atoms): 1,065 to 1,299 s each on 8 vCPUs (Intel Xeon).", "HSE06 relaxation, with a search for lower states, in our DFT code, 4 runs (64 atoms): 857 to 2,369 s each on 8 vCPUs (Intel Xeon).", "HSE06 band edges of the host in our DFT code, 2 runs (16 atoms): 54 to 114 s each on 16 vCPUs (AMD EPYC, Intel Xeon).", "HSE06 relaxation of the host's own cell in our DFT code (16 atoms): 236 s on 8 vCPUs (Intel Xeon).", "DD-RSH-CAM single point, with a search for lower states, in our DFT code, 2 runs (64 atoms): 1,185 to 1,195 s each on 8 vCPUs (Intel Xeon).", "DD-RSH-CAM relaxation, with a search for lower states, in our DFT code, 4 runs (64 atoms): 1,322 to 2,500 s each on 8 vCPUs (Intel Xeon).", "DD-RSH-CAM band edges of the host in our DFT code, 2 runs (16 atoms): 130 to 144 s each on 16 vCPUs (Intel Xeon).", "DD-RSH-CAM relaxation of the host's own cell in our DFT code (16 atoms): 495 s on 8 vCPUs (Intel Xeon).", "HSE06 single point of a reference in our DFT code, 2 runs (2 to 32 atoms): 5 to 114 s each on 8 vCPUs (AMD EPYC).", "r²SCAN+rVV10 single point, with a search for lower states, in our DFT code, 3 runs (64 atoms): 150 to 257 s each on 8 vCPUs (Intel Xeon).", "r²SCAN+rVV10 single point of a reference in our DFT code, 2 runs (2 to 32 atoms): 4 to 9 s each on 8 vCPUs (AMD EPYC)."]}